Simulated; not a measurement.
{"formula": "LiBO2", "space_group": "I-42d", "property": "point defect", "of": {"defect": "Si on B's site"}, "method": {"name": "r²SCAN supercell at one k-point, searched from several starting structures in PBEsol, corrected for its size, and set against HSE06's band edges", "program": "VASP 6.6.1, with our DFT code for the band edges and the permittivity, and pydefect 0.10.1 for the correction"}, "notes": ["Charges from +1 to −3 were calculated, in a supercell of 128 atoms whose images lie 10.6 Å apart. There, at one mean-value k-point, away from Γ, VASP relaxed 17 defect structures with PBEsol, and then, with r²SCAN, the best at each charge that the defect held. A relaxation stops, often at its first step in the second functional, once it is predicted to gain under 4 meV more in the first or 8 meV in the second, and that gain is counted. One that runs out of steps may have up to 50 meV left. The size correction (after Kumagai and Oba) uses a static permittivity of 6.5 to 9.9 by axis.", "The remaining notes are on the crystal's structure and ground state.", "The measured crystal that matches it was made under high pressure, and may be only metastable at normal pressure.", "The gap in r²SCAN is typically 20 to 30% too narrow, by our tests."], "caution": "Some of these results are doubtful; see the notes after them.", "structure": {"cell": {"a": 4.177, "c": 6.535}, "sites": [["Li", "4a", 0, 0, 0], ["B", "4b", 0, 0, 0.5], ["O", "8d", 0.3412, 0.25, 0.125]], "relaxed_in": "r²SCAN", "starting_structure": "a measured one from the Crystallography Open Database"}, "values": {"host_band_gap_eV": 9.21, "stable_charges": [1, 0, -1, -2], "transition_levels": [{"charges": "+1/0", "above_valence_band_eV": 7.3, "below_conduction_band_eV": 1.92}, {"charges": "0/-1", "above_valence_band_eV": 7.33, "below_conduction_band_eV": 1.88}, {"charges": "-1/-2", "above_valence_band_eV": 8.94, "below_conduction_band_eV": 0.27}], "formation_energy_with_fermi_level_at_valence_band_top_eV": {"+1": -3.42, "0": 3.88, "-1": 11.21, "-2": 20.14, "-3": 29.48}, "formation_energy_with_fermi_level_in_mid_gap_eV": 1.19, "growth_for_these_energies": {"favours_the_defect": "most", "chemical_potentials_from_elements_at_0_K_eV": {"Si": -0.54, "B": -0.16}, "in_equilibrium_with": ["solid B₆O from the Materials Project", "solid Li₂SiO₃ from the Materials Project", "solid LiSiBO₄ from the Materials Project"]}, "unpaired_electrons": {"+1": 0, "0": 1, "-1": 0, "-2": 1}, "capture_of_a_carrier": {"charge_before": 0, "captures": "hole", "zero_phonon_line_eV": 7.3, "relaxation_energy_eV": 2.95, "mean_phonon_energy_meV": 83, "huang_rhys_factor": 35.6, "classical_barrier_to_nonradiative_capture_eV": 1.6, "emission_peak_if_radiative_eV": 4.35, "emission_width_at_300_K_eV": 1.21}}, "ground_state": {"method": "r²SCAN", "program": "our DFT code", "energy_above_hull_meV_per_atom": 0, "magnetic_order": "none"}, "notes_on_the_results": {"notes": ["Aligned by the mean electrostatic potential, HSE06's valence-band top lies 0.90 eV below r²SCAN's, and its conduction-band bottom 0.20 eV above r²SCAN's, whose gap is 8.11 eV with the supercell's settings. Unless it is said below, a deep level stays put while those edges move, so its depth changes by that edge's shift.", "At a charge of +1, it has 4 O at 1.61 Å, where B had 4 O at 1.48 Å. At a charge of 0, with one unpaired electron and 50% of the atoms' spin on one Si and one O, it has 4 O at 1.68 to 1.75 Å, where B had 4 O at 1.48 Å, and lies 0.3 Å off the site. At a charge of −1, it has 4 O at 1.71 to 1.91 Å, where B had 4 O at 1.48 Å, and lies 0.5 Å off the site, and one O atom has moved 0.7 Å off its site. At a charge of −2, with one unpaired electron and 39% of the atoms' spin on one Si, it has 3 O at 1.71 to 1.88 Å, where B had 4 O at 1.48 Å (of which 1 O is now 2.55 Å away), and lies 0.9 Å off the site.", "At a charge of −3 it or the atoms near it can rearrange, but the best such structure that was found misses being stable by 0.13 eV where it comes nearest: it has 2 O at 1.72 to 1.93 Å, where B had 4 O at 1.48 Å (of which 2 O are now 2.23 to 2.61 Å away), and lies 1.0 Å off the site, and 2 O atoms have moved 0.7 to 0.8 Å away from the defect's site.", "At a charge of 0 the defect can capture a hole from the valence-band top, which frees 7.30 eV. The atoms then move, by 2.8 amu^½ Å in mass-weighted distance, and give 2.95 eV to phonons, so the emission peaks at 4.35 eV. Of that relaxation, 0.45 eV is the correction for the cell's size, mostly for the ions' polarisation beyond it. The motion and its forces are only those within the cell. By the forces that set off that motion, the phonons' mean energy is 83 meV, and so the Huang–Rhys factor is 36. That makes the band 1.16 eV wide at half its height in the cold, and 1.21 eV at 300 K. The two states' parabolas cross 1.6 eV up, which is the classical barrier to capture without light. Any error in HSE06's gap passes into these energies. Stiff modes rule the phonons' mean energy, so the Huang–Rhys factor is a lower bound. The hole is taken from its band's edge, though by this method it first traps itself in this crystal, by 0.89 eV, which would lower the zero-phonon line by as much. In our tests in GaN, this method's emission peaks were 0.15 to 0.9 eV too low.", "That near the conduction-band bottom, and at so high a charge, (−1/−2) may not lie in the gap at all, given the error of the correction for the cell's size.", "O₂ is taken as no richer than at 1000 K and 1 bar, and all else is at 0 K. With the Fermi level less than 3.42 eV above the valence-band top its energy is below zero, so it would form until it had pushed the Fermi level back.", "The size correction reaches 2.1 eV, so the energy at a charge of −3 is less sure. The charge 0 is stable by only 0.02 eV, which is within this method's error, so it may not be stable at all. Only the nearest neighbours are listed, so longer bonds may be left out. HSE06 often makes so wide a gap too narrow, by a few tenths of an eV or, in the widest, by over 2 eV, so levels may lie further from one edge or both than is given, and one just inside the true gap may be missed. The edges' error also passes into the formation energies of charged states, and of those with a shallow or localised carrier."], "on_the_method": {"known_error": "Twenty donors' levels were 0.15 eV from measured ones on average, but the seven deeper than 0.1 eV were 0.4 off and the worst 1.4; formation energies were 0.5 eV off for Schottky and Frenkel pairs, nearly all in halides, and a like calculation of neutral oxygen vacancies was 0.8 eV off."}}, "run_times": {"this_property": ["Our DFT code, r²SCAN single point (8 atoms, 144 k-points): 5 s on 4 vCPUs (AMD EPYC).", "Our DFT code, HSE06 single point with band energies (8 atoms, 5×5×5 k-mesh, bands at 3 k-points): 12 s on 16 vCPUs (AMD EPYC).", "Our DFT code, r²SCAN single point with band energies (8 atoms, 7×7×7 k-mesh, bands at 4 k-points): 5 s on 4 vCPUs (AMD EPYC).", "Our DFT code, r²SCAN DFPT Γ-point phonons, permittivity and Born charges with their ground state (8 atoms, 144 k-points, further k-points of its own for the field's response): 16 s on 4 vCPUs (AMD EPYC).", "pydefect, finite-size charge corrections, 20 runs: 2 to 3 s each on 4 vCPUs (AMD EPYC), summing to 48 s.", "Its runs, timed or not, include those on the perfect crystal, and any on an element, but not those behind its hull of competing phases."]}}